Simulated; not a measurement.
{"formula": "YCu3O2(SeO3)2Cl", "space_group": "Pmmn", "property": "magnetic ground state among collinear orders", "method": {"name": "r²SCAN", "program": "dft", "known_error": "On insulators without a U in our tests, it told rightly whether a magnet has a net moment or is an antiferromagnet in 124 of 135, missed measured ordered moments by 0.4 μB on average, and gave an order to 9 of 22 that really have none. Its competing phases and elements may have used any of our builds. Put on one zero, their energies agreed within 0.13 meV per atom in nine of ten, but about one magnetic run in fifty ended in another state."}, "notes": ["The moments are spins alone, and a site's is that within a sphere whose radius is about 0.4 of its atom's shortest bond.", "A label such as Cu1 counts that element's sites, in the structure's order."], "caution": "Some of these results are doubtful; see the notes after them.", "structure": {"origin_choice": 2, "cell": {"a": 6.291, "b": 9.458, "c": 6.99}, "sites": [["Y", "2a", 0.25, 0.25, 0.2646], ["Cu", "2a", 0.25, 0.25, 0.795], ["Cu", "4c", 0, 0, 0], ["Se", "4e", 0.25, 0.5601, 0.591], ["Cl", "2b", 0.25, 0.75, 0.1437], ["O", "4e", 0.25, 0.1114, 0.9955], ["O", "4e", 0.25, 0.1199, 0.5753], ["O", "8g", 0.0384, 0.5877, 0.7396]], "relaxed_in": "r²SCAN", "starting_structure": "a calculated one from the Materials Project"}, "values": {"magnetic_order": "ferromagnetic", "kind_of_order_is_decided_in_this_method": false, "net_moment_μB_per_formula_unit": 3.0, "magnetisation_T": 0.17, "site_moments_μB": {"Cu1": 0.66, "Cu2": 0.67, "O1": 0.25, "O2": 0.05, "O3": 0.06}, "list_of_orders": [{"order": "spins opposed in none of the Cu2–Cu2 pairs at 3.15 Å, none of the Cu1–Cu2 pairs at 3.18 Å, all at 6.24 Å and none of the Cu1–Cu1 pairs at 6.36 Å", "energy_meV_per_magnetic_atom": -0.6}, {"order": "parallel spins", "energy_meV_per_magnetic_atom": 0}, {"order": "spins opposed in none of the Cu2–Cu2 pairs at 3.15 Å, half of the Cu1–Cu2 pairs at 3.18 Å, half at 6.24 Å and none of the Cu1–Cu1 pairs at 6.36 Å", "energy_meV_per_magnetic_atom": 4.8}, {"order": "spins opposed in all of the Cu2–Cu2 pairs at 3.15 Å, half of the Cu1–Cu2 pairs at 3.18 Å, half at 6.24 Å and none of the Cu1–Cu1 pairs at 6.36 Å", "energy_meV_per_magnetic_atom": 14.5}]}, "ground_state": {"method": "r²SCAN", "program": "dft", "energy_above_hull_meV_per_atom": 0}, "notes_on_the_results": {"notes": ["By their coarse meshes of k-points, the list's energies can be several meV off.", "The magnetic order is undecided, since the lowest states are too close to rank with confidence. One of them has opposed spins and no net moment, and the values are for another.", "No state is clearly lower than this one, of those found from 18 collinear starts. The list's distances and energies, per Cu, are from rougher runs with fewer k-points, on the structure relaxed from parallel spins. With the full k-points, and relaxed only where that promised a gain, the best other state lies 0.6 meV per Cu lower. That is so slight that parallel spins are shown by convention. The gap depends on the order: in r²SCAN and on the same k-points, another state, with opposed spins and no net moment, has a gap that is 0.11 eV wider. The list leaves out further states, from +5.0 up.", "Without a U, the gap in r²SCAN of a compound with moments on an open d shell can be several times too narrow."]}}